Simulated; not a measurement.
{"formula": "Fe2TiO5", "space_group": "C2/c", "property": "electric field gradients and quadrupole couplings", "method": {"name": "r²SCAN+U (U = 2.5 eV on Fe and 1.4 eV on Ti)", "program": "dft", "known_error": "In our tests on 74 crystals, none a known magnet or with a U, 83 quadrupole couplings lay typically 10% from the measured ones, but small ones can be far off, and in four salts with nearly degenerate d orbitals Fe's Mössbauer splittings were mostly 1.6 to 3 times too large."}, "notes": ["The gradients are for atoms at rest. Vzz is the tensor's principal value of largest size. A coupling is the size of eQVzz/h, for the isotope's tabulated quadrupole moment Q (Stone, IAEA, INDC(NDS)-0833, 2021). A site's number counts its element's sites in the structure's order.", "The gradients are those of the magnetic state, whose order, uneven filling of the orbitals or slight distortion can give a site a gradient or an asymmetry that the structure's symmetry forbids. Where it makes a site's atoms differ, the largest is given. An NQR line leaves out the hyperfine field of that order, which would split it.", "The remaining notes are on the crystal's structure and ground state.", "A real form can lie above another if it is made at high pressure or temperature. DFT can also misrank two forms, as r²SCAN puts rutile above anatase, and hcp Co above bcc.", "In our tests on oxides, the gap in r²SCAN with a U missed measured ones by 0.5 eV on average, and was about as often too wide as too narrow.", "r²SCAN+U can choose the wrong magnetic order, or give one to a crystal that really has none."], "caution": "Some of these results are doubtful; see the notes after them.", "structure": {"cell": {"a": 10.143, "b": 5.028, "c": 7.053, "beta": 111.07}, "sites": [["Fe", "8f", 0.1353, 0.4954, 0.2282], ["Ti", "4a", 0, 0, 0], ["O", "4e", 0, 0.8135, 0.25], ["O", "8f", 0.0823, 0.3333, 0.4505], ["O", "8f", 0.1849, 0.1523, 0.1503]], "relaxed_in": "r²SCAN+U (U = 2.5 eV on Fe and 1.4 eV on Ti)", "starting_structure": "a calculated one from the Materials Project"}, "values": {"sites": {"Fe": {"Vzz_1e21_V_per_m2": -1.78, "asymmetry": 0.3}, "Ti": {"Vzz_1e21_V_per_m2": 2.72, "asymmetry": 0.49, "Vzz_axis": "at 87° to its shortest bond (to O)", "isotope": "49Ti", "quadrupole_coupling_size_MHz": 16.2, "highest_NQR_line_MHz": 3.39}, "O1": {"Vzz_1e21_V_per_m2": -3.07, "asymmetry": 0.02, "isotope": "17O", "quadrupole_coupling_size_MHz": 1.9, "highest_NQR_line_MHz": 0.57}, "O2": {"Vzz_1e21_V_per_m2": 3.07, "asymmetry": 0.98, "isotope": "17O", "quadrupole_coupling_size_MHz": 1.9, "highest_NQR_line_MHz": 0.504}, "O3": {"Vzz_1e21_V_per_m2": -4.13, "asymmetry": 0.81, "isotope": "17O", "quadrupole_coupling_size_MHz": 2.56, "highest_NQR_line_MHz": 0.698}}}, "ground_state": {"method": "r²SCAN+U", "program": "dft", "energy_above_hull_meV_per_atom": 32, "magnetic_order": "antiferromagnetic"}, "notes_on_the_results": {"notes": ["Where the asymmetry is near 1, Vzz's sign and axis say little.", "The remaining notes are on the crystal's structure and ground state.", "Another structure of this formula, one from the Materials Project in space group Cmc2_1, lies 13 meV per atom below the crystal."]}, "run_times": {"this_property": ["r²SCAN+U single point with electric field gradients (32 atoms, 120 k-points, spin-polarised): 53 s on 16 vCPUs (AMD EPYC)."]}}